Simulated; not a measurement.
{"formula": "LuBiO4", "space_group": "P2_1/c", "property": "Seebeck coefficient against doping and temperature", "of": {"carriers": "holes"}, "method": {"name": "Boltzmann equation at a constant relaxation time, on r²SCAN's bands with spin–orbit coupling", "program": "The DFT code and BoltzTraP2 26.3.1", "known_error": "In our only tests with gaps over 1 eV in r²SCAN, on three oxides and TiCoSb, whose gaps reach 2.2 eV, it fell short of all 14 measured coefficients, typically by a third."}, "notes": ["BoltzTraP2 interpolated the bands from 108 k-points that symmetry leaves distinct, and misses further points near the edges by about 2 meV.", "Each mass is that of one parabolic band with as many holes and the same conductivity or Seebeck coefficient. Those are of the holes alone, and count the undoped crystal's own among them.", "The values without an axis are for grains of all orientations side by side. In so low a symmetry the axes are the conductivity's principal ones, which are found anew at each doping and temperature.", "While one sign of carrier conducts, the coefficient depends on how the relaxation time changes with energy, and not on its length. The second set of values has scattering in proportion to the density of states, which in doped crystals missed measurements by more, nearly always falling short, and sometimes had the wrong sign.", "Doping only moves the Fermi level in the static crystal's bands, which is crude at 10²¹ per cm³. Phonon drag and polarons are left out, and whether the crystal can be so doped or so heated isn't calculated.", "The remaining notes are on the crystal's structure and ground state.", "The gap in r²SCAN is typically 20 to 30% too narrow, by our tests."], "caution": "Some of these results are doubtful; see the notes after them.", "structure": {"cell": {"a": 7.676, "b": 5.371, "c": 7.655, "beta": 96.28}, "sites": [["Lu", "4e", 0.1364, 0.2327, 0.3794], ["Bi", "4e", 0.338, 0.7309, 0.1768], ["O", "4e", 0.1036, 0.5154, 0.1702], ["O", "4e", 0.1672, 0.0179, 0.108], ["O", "4e", 0.3272, 0.5855, 0.9235], ["O", "4e", 0.4165, 0.0971, 0.8222]], "relaxed_in": "r²SCAN", "starting_structure": "a guess, made by putting other elements into another crystal's structure, and relaxing or resizing it with learned potentials"}, "values": {"net_doping_per_cm3": [1e+18, 1e+19, 1e+20, 1e+21], "seebeck_coefficient_microvolt_per_K": {"300 K": [719, 521, 323, 139], "600 K": [806, 608, 410, 217], "900 K": [-158, 622, 454, 258]}, "seebeck_coefficient_with_scattering_by_density_of_states_microvolt_per_K": {"300 K": [676, 478, 281, 91], "600 K": [713, 554, 356, 161], "900 K": [-676, -267, 384, 208]}, "seebeck_coefficient_by_axis_microvolt_per_K": {"best conducting": {"300 K": [721, 523, 325, 136], "600 K": [798, 600, 402, 207], "900 K": [119, 625, 441, 244]}, "second": {"300 K": [705, 507, 311, 149], "600 K": [834, 638, 440, 253], "900 K": [-394, 625, 489, 295]}, "third": {"300 K": [712, 514, 319, 154], "600 K": [839, 643, 446, 258], "900 K": [-504, 599, 501, 307]}}, "conductivity_over_relaxation_time_1e18_per_ohm_m_s": {"300 K": [0.0048, 0.048, 0.47, 4.0], "600 K": [0.0029, 0.029, 0.29, 2.6], "900 K": [0.0056, 0.02, 0.2, 1.8]}, "conductivity_over_relaxation_time_by_axis_1e18_per_ohm_m_s": {"best conducting": {"300 K": [0.012, 0.12, 1.1, 9.9], "600 K": [0.007, 0.07, 0.69, 6.2], "900 K": [0.0086, 0.045, 0.44, 4.1]}, "second": {"300 K": [0.0017, 0.017, 0.16, 1.2], "600 K": [0.0011, 0.011, 0.11, 1.0], "900 K": [0.0042, 0.009, 0.087, 0.84]}, "third": {"300 K": [0.00098, 0.0098, 0.095, 0.76], "600 K": [0.00067, 0.0067, 0.067, 0.63], "900 K": [0.004, 0.0059, 0.055, 0.54]}}, "undoped_seebeck_coefficient_microvolt_per_K": {"900 K": -580}, "undoped_seebeck_coefficient_with_scattering_by_density_of_states_microvolt_per_K": {"900 K": -564}, "undoped_seebeck_coefficient_by_axis_microvolt_per_K": {"best conducting": {"900 K": -536}, "second": {"900 K": -606}, "third": {"900 K": -605}}, "undoped_conductivity_over_relaxation_time_1e18_per_ohm_m_s": {"900 K": 0.015}, "undoped_conductivity_over_relaxation_time_by_axis_1e18_per_ohm_m_s": {"best conducting": {"900 K": 0.017}, "second": {"900 K": 0.014}, "third": {"900 K": 0.014}}, "undoped_carriers_of_each_sign_per_cm3": {"900 K": 2.5e+17}, "fermi_level_below_the_valence_band_top_eV": {"300 K": [-0.16, -0.1, -0.04, 0.03], "600 K": [-0.39, -0.27, -0.15, -0.02], "900 K": [-0.63, -0.46, -0.28, -0.09]}, "conductivity_mass_in_electron_masses": {"300 K": [5.9, 5.9, 6.0, 7.1], "600 K": [9.6, 9.6, 9.7, 11], "900 K": [14, 14, 14, 15]}, "seebeck_mass_in_electron_masses": {"300 K": [5.7, 5.7, 5.7, 5.5], "600 K": [5.6, 5.6, 5.6, 5.6], "900 K": [5.3, 5.3, 5.3, 5.2]}, "highest_power_factor_over_relaxation_time_1e10_W_per_m_K2_s": {"300 K": 7.9, "600 K": 12, "900 K": 12}, "doping_at_that_power_factor_per_cm3": {"300 K": 6e+20, "600 K": 1e+21, "900 K": 1e+21}, "seebeck_coefficient_at_that_power_factor_microvolt_per_K": {"300 K": 172, "600 K": 217, "900 K": 258}, "gap_of_these_bands_eV": 1.12}, "ground_state": {"method": "r²SCAN", "program": "dft", "energy_above_hull_meV_per_atom": 0, "magnetic_order": "none"}, "notes_on_the_results": {"notes": ["The undoped crystal's own electrons and holes change the coefficient by 10 μV/K or more up to 10¹⁹ per cm³ at 900 K, and the second set's often at heavier doping and lower temperature too. Those values, of which some even have their sign reversed, hang on the gap, and on giving electrons and holes the same relaxation time. r²SCAN usually makes a gap too narrow. HSE06 gives these bands a gap of 2.15 eV.", "The holes are so heavy that they may hop rather than move in bands, which the calculation assumes.", "The bands have a gap of 1.12 eV, against a gap of 1.16 eV without spin–orbit coupling.", "Within 0.3 eV of their top, the valence bands have maxima at the zone-boundary point k = (0.5, 0, 0) (one valley), at the zone-boundary point k = (0, 0, 0.5) (one valley, 0.07 eV lower), at the zone-boundary point k = (0, 0, 0.5) (one valley, 0.10 eV lower), at the zone-boundary point k = (0, 0, 0.5) (one valley, 0.12 eV lower) and further off at other points. Here k is in the reciprocal axes of the conventional cell. Valleys with a barrier of under 15 meV between them count as one.", "The undoped values hang on the gap, and the coefficient above all on the assumption that electrons and holes have the same relaxation time. At 300 and 600 K the gap is too wide for the sums to give them.", "The highest power factor is sought among the dopings of 10¹⁷ to 10²¹ per cm³ that give the coefficient the carriers' own sign, and leave the Fermi level within 0.5 eV of the gap. At 600 and 900 K it is still rising at one of those limits."]}, "run_times": {"this_property": ["r²SCAN+SOC single point with band energies, 3 runs (24 atoms, 32 k-points): from 33 s (bands at 58 k-points) to 73 s (bands at 40 k-points) on 16 vCPUs, summing to 2.5 min.", "BoltzTraP2, band interpolation and Boltzmann transport (24 atoms, 31 bands, 108 irreducible k-points): 6 s on 4 vCPUs (Intel Xeon).", "BoltzTraP2, band interpolation and search for valleys (24 atoms, 31 bands, 108 irreducible k-points): 2 s on 4 vCPUs (Intel Xeon).", "Together these used 41 vCPU-minutes."]}}